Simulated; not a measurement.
{"series": "A molecule breaks one of a surface atom's bonds (the etchant: H₂O; the proton's relay: H₂O; the surface: Ge(100)-(2×1), with one OH and one H on each dimer, and every OH on the same side of the row; the site: 2; the atom's end groups: (OH); the atom's bonds to the solid: 3; the kind of bond: one to the solid)", "what_changes": "the bond", "about": "These values are gathered from the members' own records, and the series may have further members that aren't given here. A pair of members is compared in the methods that have both. The methods disagree on it if two put it in opposite orders, each by more than any stated margin, and it's otherwise too close to tell if one is within that margin. Signs are counted likewise. A percentage is null where the mean size is within the margin. Agreement between methods doesn't show that they're right.", "quantities": [{"quantity": "the adsorption energy, in eV", "methods_and_checks": ["Plane-wave PAW DFT on slabs in VASP 6.6.1, with no zero-point terms. A learned potential proposed the structures, r²SCAN+rVV10 converged them, and any other method is a single point on those. Where 17 saddles from the same search were set against experiments, mostly for small molecules on silicon and metals, r²SCAN+rVV10's energy from the gas was off by 0.38 eV on average (70% of their mean size), and too low in 16. Against seven measured activation energies of eliminations from silanes, halodisilanes and germanes in the gas, r²SCAN+rVV10 with zero-point terms was off by 0.18 eV on average (8%), and missed our mark on the changes between like reactions (0.28 eV off, or about 100% of their mean size). On those molecules ωB97M-V (7%) and CCSD(T) (5%) met our marks. The highest step of one atom's removal didn't predict the measured activation energies of eight whole etches of Si and SiO₂, and missed our mark. Three of those, all by halogens or their atoms, had a stage for which no path to a stable product was found, and the other five were off by 0.8 eV on average (about 80%). These checks, and any counts of repeated searches, are from calculations in our DFT code, another code. The quickest 26 of 28 steps that were searched afresh in both codes had the same sort of outcome, though in one a search found only a part of the path. Their r²SCAN+rVV10 barriers and other energies differed by a mean 0.018 eV (under 2%), and by at most 0.05 eV but for two reaction energies (0.13 and 0.28 eV), whose searches probably found different products. The other 2 weren't compared. RPBE has no dispersion term, so can put a state that dispersion binds, as it does a large adsorbed molecule, far too high. The methods' agreement is therefore also counted without it. A value “on a cluster” is a hybrid's on the slab, corrected to the named method on a cluster that is cut from it, and so isn't independent of that hybrid's."], "members": [{"member": "to *Ge (a back bond)", "r²SCAN+rVV10": -1.45, "HSE06-D3(BJ)": -1.33, "rev-vdW-DF2": -1.37, "RPBE": -0.53, "ωB97M-V on a cluster": -1.31}, {"member": "to *GeH (a dimer bond)", "note": "Its own record lists a doubt.", "r²SCAN+rVV10": -1.43, "HSE06-D3(BJ)": -1.33, "rev-vdW-DF2": -1.32, "RPBE": -0.53, "ωB97M-V on a cluster": -1.31}], "agreement": {"margin": 0.03, "all methods but RPBE and ωB97M-V on a cluster": {"on_each_member's_sign": {"agree": 2, "disagree": 0}, "on_each_pair's_order": {"agree": 0, "disagree": 0, "too_close_to_tell": 1}}, "all methods": {"on_each_member's_sign": {"agree": 2, "disagree": 0}, "on_each_pair's_order": {"agree": 0, "disagree": 0, "too_close_to_tell": 1}}, "HSE06-D3(BJ) against r²SCAN+rVV10": {"on_each_member's_sign": {"agree": 2, "disagree": 0}, "on_each_pair's_order": {"agree": 0, "disagree": 0, "too_close_to_tell": 1}, "mean_difference": 0.11, "mean_absolute_difference_as_percent_of_the_mean_size": 7.6, "mean_absolute_difference_in_changes_between_members_as_percent_of_their_mean_size": null}, "rev-vdW-DF2 against r²SCAN+rVV10": {"on_each_member's_sign": {"agree": 2, "disagree": 0}, "on_each_pair's_order": {"agree": 0, "disagree": 0, "too_close_to_tell": 1}, "mean_difference": 0.095, "mean_absolute_difference_as_percent_of_the_mean_size": 6.6, "mean_absolute_difference_in_changes_between_members_as_percent_of_their_mean_size": null}, "RPBE against r²SCAN+rVV10": {"on_each_member's_sign": {"agree": 2, "disagree": 0}, "on_each_pair's_order": {"agree": 0, "disagree": 0, "too_close_to_tell": 1}, "mean_difference": 0.91, "mean_absolute_difference_as_percent_of_the_mean_size": 63.2, "mean_absolute_difference_in_changes_between_members_as_percent_of_their_mean_size": null}, "ωB97M-V on a cluster against r²SCAN+rVV10": {"on_each_member's_sign": {"agree": 2, "disagree": 0}, "on_each_pair's_order": {"agree": 0, "disagree": 0, "too_close_to_tell": 1}, "mean_difference": 0.13, "mean_absolute_difference_as_percent_of_the_mean_size": 9.0, "mean_absolute_difference_in_changes_between_members_as_percent_of_their_mean_size": null}}}, {"quantity": "the reaction energy, in eV", "methods_and_checks": ["Plane-wave PAW DFT on slabs in VASP 6.6.1, with no zero-point terms. A learned potential proposed the structures, r²SCAN+rVV10 converged them, and any other method is a single point on those. Where 17 saddles from the same search were set against experiments, mostly for small molecules on silicon and metals, r²SCAN+rVV10's energy from the gas was off by 0.38 eV on average (70% of their mean size), and too low in 16. Against seven measured activation energies of eliminations from silanes, halodisilanes and germanes in the gas, r²SCAN+rVV10 with zero-point terms was off by 0.18 eV on average (8%), and missed our mark on the changes between like reactions (0.28 eV off, or about 100% of their mean size). On those molecules ωB97M-V (7%) and CCSD(T) (5%) met our marks. The highest step of one atom's removal didn't predict the measured activation energies of eight whole etches of Si and SiO₂, and missed our mark. Three of those, all by halogens or their atoms, had a stage for which no path to a stable product was found, and the other five were off by 0.8 eV on average (about 80%). These checks, and any counts of repeated searches, are from calculations in our DFT code, another code. The quickest 26 of 28 steps that were searched afresh in both codes had the same sort of outcome, though in one a search found only a part of the path. Their r²SCAN+rVV10 barriers and other energies differed by a mean 0.018 eV (under 2%), and by at most 0.05 eV but for two reaction energies (0.13 and 0.28 eV), whose searches probably found different products. The other 2 weren't compared. RPBE has no dispersion term, so can put a state that dispersion binds, as it does a large adsorbed molecule, far too high. The methods' agreement is therefore also counted without it. A value “on a cluster” is a hybrid's on the slab, corrected to the named method on a cluster that is cut from it, and so isn't independent of that hybrid's."], "members": [{"member": "to *Ge (a back bond)", "r²SCAN+rVV10": 0.14, "HSE06-D3(BJ)": 0.36, "rev-vdW-DF2": 0.2, "RPBE": 0.7, "ωB97M-V on a cluster": 0.27}, {"member": "to *GeH (a dimer bond)", "note": "Its own record lists a doubt.", "r²SCAN+rVV10": -0.19, "HSE06-D3(BJ)": -0.06, "rev-vdW-DF2": -0.08, "RPBE": 0.48, "ωB97M-V on a cluster": -0.18}], "agreement": {"margin": 0.03, "all methods but RPBE and ωB97M-V on a cluster": {"on_each_member's_sign": {"agree": 2, "disagree": 0}, "on_each_pair's_order": {"agree": 1, "disagree": 0}}, "all methods": {"on_each_member's_sign": {"agree": 1, "disagree": 1}, "on_each_pair's_order": {"agree": 1, "disagree": 0}}, "HSE06-D3(BJ) against r²SCAN+rVV10": {"on_each_member's_sign": {"agree": 2, "disagree": 0}, "on_each_pair's_order": {"agree": 1, "disagree": 0}, "mean_difference": 0.175, "mean_absolute_difference_as_percent_of_the_mean_size": 106.1, "mean_absolute_difference_in_changes_between_members_as_percent_of_their_mean_size": 27.3}, "rev-vdW-DF2 against r²SCAN+rVV10": {"on_each_member's_sign": {"agree": 2, "disagree": 0}, "on_each_pair's_order": {"agree": 1, "disagree": 0}, "mean_difference": 0.085, "mean_absolute_difference_as_percent_of_the_mean_size": 51.5, "mean_absolute_difference_in_changes_between_members_as_percent_of_their_mean_size": 15.2}, "RPBE against r²SCAN+rVV10": {"on_each_member's_sign": {"agree": 1, "disagree": 1}, "on_each_pair's_order": {"agree": 1, "disagree": 0}, "mean_difference": 0.615, "mean_absolute_difference_as_percent_of_the_mean_size": 372.7, "mean_absolute_difference_in_changes_between_members_as_percent_of_their_mean_size": 33.3}, "ωB97M-V on a cluster against r²SCAN+rVV10": {"on_each_member's_sign": {"agree": 2, "disagree": 0}, "on_each_pair's_order": {"agree": 1, "disagree": 0}, "mean_difference": 0.07, "mean_absolute_difference_as_percent_of_the_mean_size": 42.4, "mean_absolute_difference_in_changes_between_members_as_percent_of_their_mean_size": 36.4}}}]}